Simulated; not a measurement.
{"film": "amorphous In–Ga–Zn oxide (In:Ga:Zn = 1:3:6)", "defect": "an oxygen vacancy", "method": "Plane-wave PAW DFT in VASP 6.6.1, with the potentials In_d, Ga_d_GW, Zn, O and H, at 450 eV, in a periodic amorphous cell of about 72 metal atoms, made self-consistent at the one k-point (¼, ¼, ¼). Each run begins with a rough one in PBEsol, which in a charged cell gives a BRMIX warning, as it starts from neutral atoms. Every run is a single point at a structure that r²SCAN relaxed in our DFT code, in a cell that a learned potential had quenched. A defect's structure is a minimum from a search about one site. It needn't be the lowest there, nor its charge the stable one. The cell has one defect for about 100 O, and a uniform background cancels any charge. Its O are matched to the perfect film's by the least movement, which also names any vacant site, and a distance from the defect is from the nearest of that site and its H. r²SCAN and LAK are meta-GGAs, and HSE06 is a screened hybrid. A quadrupole coupling, as NMR sees it, is C_Q = eQV_zz/h, where V_zz is the largest principal value in size of the electric field gradient at the nucleus, with the atoms at rest and no spin. η is that tensor's asymmetry, from 0 to 1, and near 1 the sign of C_Q means little. Q is 2.85783 for ²H, −25.58 for ¹⁷O, 772 for ¹¹⁵In, 107 for ⁷¹Ga and 122 for ⁶⁷Zn, in mb (Pyykkö, Mol. Phys. 116, 1328, 2018), the last good to 8%. The cores are frozen, so their polarisation is left out. The atoms described are any H, any hydroxyl's O, the nearest metal to any H on metal and, where electrons are trapped, the nearby metal or pair of metals whose spheres gain most s electrons in r²SCAN. Beside an H, those must also match the metals that hold the electrons in our DFT code. If that leaves no O or no metal, the most changed one is added, which is that within 4 Å whose 1s level the defect moves most, up or down. In, Ga and Zn count as bonded to O within 2.65, 2.35 and 2.5 Å, and to H within 2.45, 2.2 and 2.25, and H to O within 1.3.", "film's_making": "The film is modelled by 8 cubic, periodic and stoichiometric cells of 154 atoms, with no surface and no hydrogen of their own. A learned potential cooled each from a melt, at 10 K/ps from 1,900 to 700 K, at no pressure. r²SCAN relaxed the cells to zero pressure, though a cube keeps a shear stress of about 1 GPa, and aged them: it put a vacancy (neutral, and +2) or a proton at each O, or a hydride beside each metal atom, relaxed, undid that and relaxed again, and kept any form that was over 0.04 eV lower with no O–O or metal–metal bond. A wider search can still find lower ones. A sputtered or ALD film isn't made so, and its structure may differ.", "known_errors": "Against PySCF's r²SCAN with all electrons in 11 small molecules, the gradients at In, Ga and Zn were on average 10 to 12% too small with the usual potentials, and 2 to 4% with semicore ones, which free the next s and p shells. With either they were about 4% too small at O, and 3% too large at H. In four cells of amorphous InGaZnO₄, semicore potentials raised In's by 10%, Ga's by 9% and Zn's by 4%. No value here is corrected for that. In five defects' cells with the usual potentials, a cutoff of 600 eV or four k-points moved an element's in r²SCAN by under 1% on average. No larger cell was tried, and no second code has repeated a film.", "lab_check": "Against seven measured couplings of Zn, Ga and O in crystalline oxides and hydroxides, r²SCAN's median miss was 20%, which misses our bar of 15%, LAK's 20% and HSE06's 18%. r²SCAN's were 20 to 26% too small at three Ga, 43% at the one Zn, and up to 17% too large at three O. With semicore potentials, which we tried afterwards, its median miss was 18%. We found none at In or H, or in a film.", "series": "Quadrupole couplings: oxygen vacancies in amorphous In–Ga–Zn oxide (In:Ga:Zn = 1:3:6)", "cell": {"name": "cell 6, site 112, from a later search", "atoms_with_no_defect": "In7 Ga21 Zn42 O84", "side_Å": 12.43, "film's_density_g/cm³": 5.44}, "charge": "+2", "metals_about_the_vacant_site_in_the_perfect_film": "GaZn2", "atoms_within_4_Å_of_the_defect_or_described_below,_by_their_numbers_in_this_cell,_xyz_in_Å": "the vacant site: 0.00 0.00 0.00; O 111: 1.38 -0.88 -1.11; O 86: -1.21 0.55 1.62; Zn 44: 0.76 2.06 -0.58; Zn 33: 0.12 -0.56 2.36; O 103: -0.67 -2.18 -1.68; O 97: 2.44 1.47 0.06; Zn 69: 0.93 -2.65 -0.53; Ga 27: -2.29 -1.63 -0.95; O 84: 0.33 -2.68 1.27; O 149: -2.57 0.11 -1.52; Ga 23: 2.99 -0.15 -0.67; Ga 13: 0.54 -1.13 -2.81; O 95: -0.51 3.17 0.24; Zn 63: -1.26 2.44 1.91; O 87: -2.80 -1.66 0.84; Ga 8: -2.99 0.07 1.57; O 107: 1.92 -1.04 2.98; O 127: 0.28 0.45 -3.79; Zn 64: -1.83 0.43 -3.35; O 78: 1.11 2.89 -2.28; O 150: -0.99 -1.77 3.40", "about_this_form": ["The film doesn't go back once this defect is undone, so its changes include a lasting rearrangement."], "nuclei": [{"nucleus": "¹⁷O of atom 87", "is": "the most changed O within 4 Å", "neighbours_(and_how_many_O_each_metal_has)": "Ga at 1.86 Å (4 O), Ga at 1.89 Å (4 O), In at 2.17 Å (7 O)", "from_the_defect_Å": 3.36, "in_the_perfect_film": "Ga at 1.82 Å (4 O), Ga at 1.95 Å (5 O), In at 2.12 Å (6 O)", "moved_from_there_Å": 0.5, "in_the_perfect_film_in_r²SCAN": {"C_Q_MHz": 4.89, "η": 0.46}, "C_Q_MHz": {"r²SCAN": 4.54, "LAK": 4.29, "HSE06": 4.74}, "η": {"r²SCAN": 0.6, "LAK": 0.64, "HSE06": 0.56}}, {"nucleus": "⁶⁷Zn of atom 44", "is": "the most changed metal within 4 Å", "neighbours": "O at 1.88, 1.90 and 1.93 Å; nearest metal Zn at 2.84 Å", "from_the_defect_Å": 2.27, "in_the_perfect_film": "O at 1.92, 1.97, 1.98 and 2.04 Å; nearest metal Zn at 2.84 Å", "moved_from_there_Å": 0.43, "in_the_perfect_film_in_r²SCAN": {"C_Q_MHz": 27.6, "η": 0.53}, "C_Q_MHz": {"r²SCAN": 47.4, "LAK": 48.1, "HSE06": 47.9}, "η": {"r²SCAN": 0.37, "LAK": 0.36, "HSE06": 0.4}}], "other_atoms_within_4_Å": {"columns": "the atom (and its neighbours), its distance from the defect in Å, C_Q in MHz in the perfect film in r²SCAN, the same here in r²SCAN, LAK and HSE06, and η here in r²SCAN", "rows": ["O 111 (Ga2Zn) 1.97 4.59 3.94 3.65 4.08 0.84", "O 86 (GaZn2, was GaZn3) 2.10 3.28 -4.76 -4.62 -4.88 0.85", "Zn 33 (4 O) 2.43 30.4 37.5 38.1 38.4 0.53", "O 103 (Ga2Zn2) 2.83 4.50 4.54 4.45 4.59 0.90", "O 97 (Ga2Zn) 2.85 4.72 4.29 4.00 4.43 0.37", "Zn 69 (4 O) 2.86 31.5 30.1 30.6 30.6 0.28", "Ga 27 (4 O) 2.96 10.3 8.7 8.7 9.1 0.73", "O 84 (InGaZn2, was InGaZn) 2.98 3.63 3.32 -3.19 3.48 0.98", "O 149 (Ga2Zn) 2.99 5.12 4.68 4.39 4.83 0.07", "Ga 23 (4 O) 3.07 24.3 -17.6 -17.7 -18.3 0.21", "Ga 13 (4 O) 3.07 21.9 17.9 18.0 18.5 0.62", "O 95 (Zn4) 3.22 -2.69 2.47 2.45 2.48 0.81", "Zn 63 (4 O) 3.34 17.4 -10.2 10.3 -10.6 0.98", "Ga 8 (4 O, was 5 O) 3.38 7.5 -21.9 -21.9 -22.7 0.93", "O 107 (InGaZn2) 3.70 -2.42 -1.97 1.88 2.04 0.99", "O 127 (GaZn3) 3.83 -4.34 -4.57 -4.40 -4.71 0.61", "Zn 64 (4 O) 3.84 26.5 30.0 30.6 30.6 0.89", "O 78 (GaZn3) 3.85 -3.12 -2.76 -2.66 -2.88 0.38", "O 150 (InZn3, was InGaZn2) 3.96 2.56 1.02 1.00 1.04 0.77"]}, "run_times": ["r²SCAN ground state, with core levels and field gradients, in VASP, 2 runs (153 to 154 atoms): 322 to 434 s each on 16 vCPUs (Intel Xeon).", "LAK ground state, with core levels and field gradients, in VASP (153 atoms): 543 s on 16 vCPUs (Intel Xeon).", "HSE06 ground state, with core levels and field gradients, in VASP (153 atoms): 2,731 s on 16 vCPUs (AMD EPYC)."]}